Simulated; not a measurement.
{"formula": "YPt3Al2", "space_group": "P6_3/mmc", "property": "Bader charges", "method": {"name": "r²SCAN, with Bader's analysis of the density", "program": "our DFT code", "known_error": "In our tests on over 100 crystals, our DFT code's and VASP's mean charges of an element differed by 0.01 e in the median, and by about 0.3 e at most, in perchlorates, where our DFT code's match a calculation with all the electrons."}, "notes": ["Sites are numbered by element in the order of the structure's list, and are given only where an element's atoms differ by 0.05 e or more.", "A Bader charge is not an oxidation state: in a salt it's usually smaller, and in an alloy it also counts how the atoms share the space.", "Our own script averages the atoms' charges, and gives any maximum of the density on a bond between two like atoms of a non-metal or metalloid to those atoms.", "Electrons between the atoms, as in an electride, count as an atom's unless the density has a maximum there.", "The values leave out spin–orbit coupling."], "values": {"mean_charges_e": {"Y": 1.86, "Pt": -1.98, "Al": 2.04}, "charges_of_unlike_sites_e": {"Pt1": -1.54, "Pt2": -2.2}, "mean_basin_volumes_Å3": {"Y": 14.1, "Pt": 25.4, "Al": 6.1}}, "structure": {"cell": {"a": 4.324, "c": 12.666}, "sites": [["Y", "2b", 0, 0, 0.25], ["Pt", "2a", 0, 0, 0], ["Pt", "4f", "1/3", "2/3", 0.1251], ["Al", "4f", "1/3", "2/3", 0.5757]], "relaxed_in": "r²SCAN", "starting_structure": "a calculated one from the Open Quantum Materials Database"}, "ground_state": {"method": "r²SCAN", "program": "our DFT code", "energy_above_hull_meV_per_atom": 0, "magnetic_order": "none"}, "run_times": {"this_property": ["Our DFT code, r²SCAN single point with Bader charges (12 atoms, 576 k-points): 34 s on 4 vCPUs (AMD EPYC)."]}}